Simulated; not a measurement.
{"formula": "HgZnTe2", "space_group": "Pmn2_1", "property": "band gap under pressure", "method": {"name": "r²SCAN+rVV10, from cells of slightly less and more volume with the shape and atoms relaxed, at 0 K", "program": "dft", "known_error": "In our tests of r²SCAN on nine mostly stiff crystals without moments, the gap's dE/d ln V was on average 1.0 eV from the measured one and its dE/dP 7 meV per GPa, though a soft crystal's error per GPa can be many times that."}, "notes": ["The remaining notes are on the crystal's structure and ground state.", "The ground state's two gaps alone don't show whether spin–orbit coupling has inverted the bands.", "With spin–orbit coupling a gap in r²SCAN+rVV10 is usually too narrow, unless the bands are inverted, so it needn't be nearer the real one than the gap without."], "caution": "Some of these results are doubtful; see the notes after them.", "values": {"gap_slope_with_pressure_meV_per_GPa": 71.3, "gap_slope_with_log_volume_eV": -3.34, "least_direct_gap_slope_with_log_volume_eV": -3.34, "hydrostatic_bulk_modulus_GPa": 46.8}, "structure": {"cell": {"a": 4.429, "b": 7.731, "c": 7.295}, "sites": [["Hg", "2a", 0, 0.0959, 0], ["Zn", "2a", 0, 0.421, 0.4995], ["Te", "2a", 0, 0.0993, 0.6144], ["Te", "2a", 0, 0.4362, 0.1357]], "relaxed_in": "r²SCAN+rVV10", "starting_structure": "a calculated one from the Alexandria database"}, "ground_state": {"method": "r²SCAN+rVV10", "program": "dft", "energy_above_hull_meV_per_atom": 18, "band_gap_eV": 0.48, "band_gap_with_spin_orbit_eV": 0.3, "magnetic_order": "none"}, "notes_on_the_results": {"notes": ["With 2% less and more volume (steps of 0.02 in ln V), and the shape and atoms relaxed, the pressure changes by +0.98 and −0.89 GPa, which is a bulk modulus of 46.8 GPa. Each 1% of volume changes a by 0.35%, b by 0.33% and c by 0.32%.", "The r²SCAN+rVV10 gap changes by +67 meV when squeezed and by −66 meV when stretched, so dE/d ln V is −3.34 eV and dE/dP is 71.3 meV per GPa.", "The gap stays direct, so the least direct gap has nearly the same slope.", "Spin–orbit coupling may invert the bands, and these values, which leave it out, could then be far off.", "The remaining notes are on the crystal's structure and ground state.", "Another structure of this formula, one built by analogy in space group I-42d, lies 16 meV per atom below the crystal.", "In r²SCAN+rVV10, a gap as narrow as this crystal's is often half the real one, or less."]}, "run_times": {"this_property": ["r²SCAN+rVV10 relaxation in a fixed cell, 8 runs (8 atoms, 160 k-points): from 12 s (1 step) to 35 s (4 steps) on 16 vCPUs (Intel Xeon), summing to 2.7 min.", "r²SCAN+rVV10 single point with band energies, 3 runs (8 atoms, 90 k-points): from 32 s (bands at 54 k-points) to 43 s (bands at 47 k-points) on 4 vCPUs (Intel Xeon), summing to 1.9 min.", "Together these used 51 vCPU-minutes."]}}